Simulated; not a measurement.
{"formula": "TaVMo14", "space_group": "Cmmm", "property": "electric field gradients and quadrupole couplings", "method": {"name": "r²SCAN", "program": "dft", "known_error": "In our tests on 74 crystals, 83 quadrupole couplings of various elements lay typically 10% from the measured ones, and within 25% four times in five, though small ones can be far off."}, "notes": ["The gradients are for atoms at rest. Vzz is the tensor's principal value of largest size. A coupling is the size of eQVzz/h, for the isotope's tabulated quadrupole moment Q (Stone, IAEA, INDC(NDS)-0833, 2021). A site's number counts its element's sites in the structure's order.", "Spin–orbit coupling is left out, which can move the gradients at and beside Ta. In our tests it moved some heavy elements' by next to nothing, and Bi's in Bi₂Se₃ by over half."], "caution": "Some of these results are doubtful; see the notes after them.", "structure": {"cell": {"a": 6.295, "b": 8.911, "c": 8.906}, "sites": [["Ta", "2a", 0, 0, 0], ["V", "2b", 0.5, 0, 0], ["Mo", "2c", 0.5, 0, 0.5], ["Mo", "2d", 0, 0, 0.5], ["Mo", "4e", 0.25, 0.25, 0], ["Mo", "4f", 0.25, 0.25, 0.5], ["Mo", "8n", 0, 0.2506, 0.2492], ["Mo", "8o", 0.2525, 0, 0.2512]], "relaxed_in": "r²SCAN", "starting_structure": "a calculated one from the Alexandria database"}, "values": {"sites": {"Ta": {"Vzz_1e21_V_per_m2": null}, "V": {"Vzz_1e21_V_per_m2": -0.58, "asymmetry": 0.31, "Vzz_axis": "along a", "isotope": "51V", "quadrupole_coupling_size_MHz": 0.734, "highest_NQR_line_MHz": 0.156}, "Mo1": {"Vzz_1e21_V_per_m2": -0.35, "asymmetry": 0.39, "isotope": "95Mo", "quadrupole_coupling_size_MHz": 0.184, "highest_NQR_line_MHz": 0.054}, "Mo2": {"Vzz_1e21_V_per_m2": null}, "Mo3": {"Vzz_1e21_V_per_m2": 0.73, "asymmetry": 0.6, "isotope": "95Mo", "quadrupole_coupling_size_MHz": 0.391, "highest_NQR_line_MHz": 0.11}, "Mo4": {"Vzz_1e21_V_per_m2": null}, "Mo5": {"Vzz_1e21_V_per_m2": -0.65, "asymmetry": 0.25, "isotope": "95Mo", "quadrupole_coupling_size_MHz": 0.346, "highest_NQR_line_MHz": 0.103}, "Mo6": {"Vzz_1e21_V_per_m2": null}}}, "ground_state": {"method": "r²SCAN", "program": "dft", "energy_above_hull_meV_per_atom": 7, "magnetic_order": "none"}, "notes_on_the_results": {"notes": ["In 10²¹ V/m², Vzz comes out as +0.75 (asymmetry 0.22) at Ta, +0.12 (asymmetry 0.87) at Mo2, −0.34 (asymmetry 0.40) at Mo4 and +0.3 (asymmetry 0.96) at Mo6. That isn't given as a value, since it changes much with the k-points.", "At V, a coarser mesh of k-points changes the gradient by 6%.", "By Löwdin's projections, V's d orbitals hold 3.83 electrons, and dxy + dx²−y² − (dxz + dyz)/2 − dz² is 0.00, with z along the axis of Vzz. These counts move charge from anions to cations, so they compare only between sites with like neighbours, and to about 0.03 electron. A positive imbalance makes Vzz more positive, but uneven p orbitals, which aren't counted, often outweigh it.", "At Mo1, Mo3 and Mo5, a coarser mesh of k-points may change the gradient by up to a quarter, or by 0.04 × 10²¹ V/m² where it is small.", "Where the asymmetry is near 1, Vzz's sign and axis say little."]}, "run_times": {"this_property": ["r²SCAN single point with electric field gradients, 2 runs (16 atoms): 12 s (360 k-points) and 24 s (800 k-points) on 16 vCPUs (AMD EPYC).", "r²SCAN single point (16 atoms, 864 k-points): 38 s on 16 vCPUs (AMD EPYC).", "Together these used 20 vCPU-minutes."]}}